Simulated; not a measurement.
{"step": "W(CH3)F5* + H* → WF5* + CH4*", "face": "W(110)", "about": "Part of a network of reactions for the thermal atomic layer deposition of W on itself. The slab was cut from the crystal at rev-vdW-DF2's lattice (a = 3.172 Å), and is 6.7 Å thick, with its lowest 50% of atoms held. In rev-vdW-DF2's tests of this slab with Cl, CO and an adatom, a finer k-mesh than the energies' moved an energy of adsorption by up to 0.04 eV (2.1%), a wider cell (where the site was the same) by 0.010 eV (0.5%), and more held layers by 0.02 eV (0.8%), where the percentages are of those energies' mean size.", "method": "Plane-wave PAW DFT in our DFT code. rev-vdW-DF2 made the structures and vibrations, from starts that learned potentials proposed, and r²SCAN+rVV10, optB88-vdW and RPBE are single points on those structures. optB88-vdW is close kin to rev-vdW-DF2, so their agreement shows little, and RPBE has no dispersion, so it binds large fragments too weakly. A star marks what is adsorbed. Each fragment is alone in its cell on a clean face, where a film that grows is crowded and rough. Energies are electronic, with no zero-point energy unless they say so. The slab is W64, with its lowest 32 atoms held, in a cell of 1.14 nm² by 25 Å, with a dipole correction. Its k-mesh is 3×3 for structures and 3×3 for energies, which are extrapolated from a Gaussian smearing of 0.2 eV. Each energy had a search for lower electronic states. rev-vdW-DF2's also tested for a magnet, and the other methods have spin only where it found one. Wavenumbers are with the slab held still, so by the reduced mass the stretch of a bond to one of its atoms is too low, by up to about half where that atom is much the lighter. Reactants and products are each at their lowest found, and apart, from runs that aren't among those timed here. Atoms count as bonded within 1.22 times the sum of their covalent radii plus 0.1 Å, and hollows of different stacking aren't told apart.", "search": "The learned potential PET-MAD began 36 scans and 80 guesses with the bonds half made, and refined the lowest, which it also tried at 24 other places. Another learned potential climbed from 32 copies of the lowest tops. DFT tried 2 of the lowest paths, and a lower one may exist. Moves between sites and conformers are taken to be faster than the step. One calculator jumped between all these structures, which is the likely cause of any warning on its trajectory's energy.", "known_errors": ["Against 15 barriers of small molecules on Ru, Rh, Ir and NiAl, derived from measurements (three are those of functionals that match molecular beams, one of them RPBE), the mean absolute error was 0.41 eV (46% of the mean size) in rev-vdW-DF2, 0.50 (55%) in r²SCAN+rVV10, 0.35 (39%) in optB88-vdW and 0.16 (18%) in RPBE. On average rev-vdW-DF2 put the 7 from the gas 0.56 eV (77%) too low, the 5 splittings on the surface 0.29 eV (31%) too low and the 3 recombinations 0.28 eV (22%) too high. In rev-vdW-DF2, 29 differences between them of over 0.2 eV (0.87 on average) were 58% off, and 86% had the right sign. So rev-vdW-DF2 missed our pass mark (0.2 eV and 25%, with differences under 50% off and 85% right in sign). RPBE met it. Trends between faces are barely tested. No measured case had a halogen, a precursor or a large ligand, or was on Mo or a silicide.", "In all 26 whole reactions that were checked against tabulated enthalpies (of metal halides, carbonyls and RuO₄), all four methods put the way from the gaseous precursor to the film too far uphill, by a mean 1.6 to 1.9 eV a molecule (47% to 57% of the mean size). Their spread doesn't show this error, and how it's shared among the steps is unknown.", "A random 162 steps were searched again on PET-MAD alone, about three times as hard and from another seed. In rev-vdW-DF2 its top was over 0.1 eV lower (about 14% of a typical barrier) in 24, and that much higher in 11. Only 10 of the lower ones were converged saddles that lead to the products, and those were at most 0.5 eV lower.", "As a test of the program alone, VASP made r²SCAN+rVV10 single points on the same structures for 1099 steps of smaller fragments without spin. Its barriers differed from our DFT code's by a mean 0.004 eV (0.6% of their mean size), and by at most 0.03."], "outcome": "On the lowest proposed path DFT couldn't converge this step's saddle, so the barrier is only an estimate, which may be too high or too low. The top is no stationary point: DFT relaxed it with its reacting coordinates held where PET-MAD's path was highest, and with springs on any other bond within the adsorbate that was about to part. ", "reaction_energy_eV": {"rev-vdW-DF2": -0.72, "r²SCAN+rVV10": -0.56, "optB88-vdW": -0.83, "RPBE": -1.21, "range": "0.65 eV, 78% of their mean size (0.27 eV without RPBE)", "signs": "agree"}, "in_rev-vdW-DF2": {"apart": {"W(CH3)F5*": "W to 4 W; C to 1 W; H to 1 W; F to 1 W (×3)", "H*": "H to 3 W", "WF5*": "W to 4 W; F to 1 W (×4)", "CH4*": "no bond to the slab"}, "at_the_top": {"bonds_to_the_slab_Å": {"W1–W(s)": [2.66, 2.67, 2.95, 2.96], "C2–W(s)": [2.34, 2.44], "H5–W(s)": [1.92], "F6–W(s)": [2.17], "F7–W(s)": [2.19], "F8–W(s)": [2.23], "F10–W(s)": [2.25], "H11–W(s)": [1.79]}, "own_bonds_Å": {"C2–H5": 1.23, "W1–F6": 2.02, "W1–F7": 2.01, "W1–F8": 2.0, "W1–F9": 1.93, "W1–F10": 1.98}, "bader_charge_e": -1.79, "bader_charges_e": {"W1": 1.95, "C2": -0.36, "F6": -0.68, "F7": -0.68, "F8": -0.67, "F9": -0.63, "F10": -0.67}, "work_function_eV": {"clean": 5.02, "with_it": 5.54}, "d_band_centre_of_the_bonded_atoms_when_clean_eV": 0.0, "largest_move_of_a_slab_atom_Å": 0.13, "wavenumbers_cm-1": "861i 71 77 109 115 141 144 148 153 163 177 187 252 275 287 305 335 352 430 461 466 493 534 584 766 1011 1222 1352 1525 1663 1774 2915 3013", "structure_Å": "W1 0.00 0.00 2.09; C2 -3.43 -2.79 2.00; H3 -4.22 -3.40 2.47; H4 -2.75 -2.46 2.80; H5 -4.10 -1.76 1.89; F6 1.66 -1.14 2.27; F7 -1.65 1.12 2.30; F8 1.11 1.65 2.24; F9 0.00 0.01 4.02; F10 -0.93 -1.74 2.24; H11 -2.39 -3.82 1.79; W(s) 1.78 -1.28 0.10; W(s) 0.96 1.38 0.03; W(s) -0.97 -1.39 0.02; W(s) -1.82 1.24 0.11; W(s) -2.78 -3.91 0.04; W(s) -3.75 -1.37 0.04"}}, "run_times": ["a search for a fragment's poses with the learned potential PET-MAD (74 atoms): 851 s on 16 vCPUs (AMD EPYC).", "a search for a step's saddles with the learned potential PET-MAD (75 atoms): 2,274 s on 16 vCPUs (AMD EPYC).", "rev-vdW-DF2 search for a saddle and its ends in our DFT code, with the learned potential PET-MAD choosing the steps, 2 runs (75 atoms): 1,343 to 8,611 s each on 16 vCPUs (AMD EPYC).", "rev-vdW-DF2 relaxation of a slab in our DFT code (64 atoms): 78 s on 16 vCPUs (Intel Xeon).", "rev-vdW-DF2 single point on a slab in our DFT code, with a search for lower electronic states, 3 runs (64 to 75 atoms): 122 to 636 s each on 16 vCPUs (AMD EPYC, Intel Xeon).", "r²SCAN+rVV10 single point on a slab in our DFT code, with a search for lower electronic states, 2 runs (64 to 75 atoms): 151 to 293 s each on 16 vCPUs (AMD EPYC, Intel Xeon).", "optB88-vdW single point on a slab in our DFT code, with a search for lower electronic states, 2 runs (64 to 75 atoms): 45 to 78 s each on 16 vCPUs (AMD EPYC).", "RPBE single point on a slab in our DFT code, with a search for lower electronic states, 2 runs (64 to 75 atoms): 29 to 104 s each on 16 vCPUs (AMD EPYC, Intel Xeon).", "searches for saddles and their ends with a learned potential, and not DFT (75 atoms): 17 s on one shared H100.", "rev-vdW-DF2 force constants of an adsorbate by finite differences in our DFT code, 2 runs (75 atoms): 685 to 1,682 s each on 16 vCPUs (AMD EPYC, Intel Xeon)."]}